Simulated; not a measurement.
{"material": "amorphous SiO₂/largely crystalline HfO₂ with an oxide layer of 50% Ca and 50% Ce, at 10.9×10¹⁴ cations/cm²", "family": "thinner and thicker dipole layers between amorphous silica and largely crystalline hafnia", "design": {"dopant": "Ca", "codopant": "Ce", "share": 50, "cations": 12}, "added_cations_1e14_per_cm2": {"Ca": 5.44, "Ce": 5.44}, "method": "Learned potentials made this structure. NEP89 quenched the two films, and PET-MAD relaxed them, and then, with every mass set to 25 u, melted the middle of the stack at 5000 K, held it at 3200 K for 4.5 ps, cooled it to 1400 K in 9 ps and then to 100 K, and relaxed it. r²SCAN at 500 eV (PAW, Γ point, dipole correction) then relaxed it for up to 12 steps, towards 0.12 eV/Å. Atoms tagged 0 stayed where the potentials put them, and those tagged 2 moved as one body. The undoped stacks' and crystalline oxides' values were calculated beforehand in the DFT code, with the same PAW files. A threshold shift is the vacuum step of a blank, which is the same stack with a layer of HfO₂, less this stack's. The blank's layer has as many cations as this one. What HSE06 adds to the blank is taken from a blank with eight. No cell was tested for whether bonds still join the silica to the hafnia.", "check_against_measurements": "At this dose the method failed its check. With La, Al and Y, mean shifts from the blank were 0.37 V off, where predicting no shift gives 0.29, though the three came out in the measured order. From the stack with no layer, which wasn't the check's zero, they were 0.20 V off. The measured values were interpolated or scaled from other doses, and the other elements and quantities are unchecked at this one. No measured shift was compared for Ca. No measured shift was compared for Ce.", "limits": "There is no silicon channel, gate metal or fixed charge, and the layer was put at the interface by hand. The potentials have no explicit long-range electrostatics. PET-MAD's energies favour large dipoles more than r²SCAN's do, so it probably exaggerates differences between layers. The slab's free faces can set its gap. The melt's height is fixed by an assumed volume for each oxide, which the added thickness mostly repeats.", "note": "This is one small glass. Its step scatters from glass to glass by 0.6 to 1.2 V, depending on the layer, so only the mean of many is a prediction. A state's shares are as the DFT code divides it among the atoms, and another division would give other shares.", "zero_of_the_shifts": "The blank only adds HfO₂ to HfO₂, which should shift nothing, yet its vacuum step lies 0.41 ± 0.05 V from that of the stack with no layer, for an unknown cause. So the zero of these shifts is unsure by about that much, and those from the blank were mostly more negative than the measured ones.", "threshold_shift_of_all_cells_V": {"mean": -0.842, "standard_error": 0.06, "cells": 122, "mean_from_the_stack_with_no_layer": -0.416}, "r2SCAN": {"vacuum_step_hafnia_less_silica_eV": -0.925, "slab_gap_eV": 1.157, "highest_filled_state_shares": {"O": 0.95, "Si": 0.0, "Hf": 0.04, "Ca": 0.0, "Ce": 0.0}, "lowest_empty_state_shares": {"O": 0.03, "Si": 0.0, "Hf": 0.0, "Ca": 0.0, "Ce": 0.97}, "threshold_shift_V": -0.683, "largest_force_left_eV_per_angstrom": 0.113, "dopants": {"Ca": {"effective_coordination_number": 5.07, "oxygen_bond_angstrom": 2.358, "share_of_its_oxygens_on_Si": 0.67, "share_of_its_oxygens_on_Hf": 0.33}, "Ce": {"effective_coordination_number": 4.89, "oxygen_bond_angstrom": 2.224, "share_of_its_oxygens_on_Si": 0.57, "share_of_its_oxygens_on_Hf": 0.46}}, "Si_O_Si_bridges": 36, "oxygens_on_one_Si": 24, "O_O_bonds": 0}, "structure_from_the_learned_potentials": {"cell_angstrom": [10.5, 10.5, 31.0], "elements": "O Si O O O O Si O O O Si O O O Si O O Si O Si O Si O O O Si O Si Si O Si Si O O O O Si O O O O O Si O O O O O Si Si Si Si O O O O O O O O Si O O Si Si Si O O Si O Si O Hf O O O Hf Hf Hf O O O Hf Hf O O O Hf Hf O O Hf O O O O Hf O O Hf Hf Hf O O O O O O Hf O Hf O O O O O Hf O Hf Hf O Hf O Hf O O O O O O Hf O Hf O O O O O Hf Hf O O O O O O Ca O Ce Ca Ca Ce Ce O O Ca O O O Ce O Ca O O Ce O Ce Ca O O O O O O", "tags": "101011110110010110111010100010111101110000100001001010100100000101101100222222211122122112121111122112221122211121212121212121212211221212111211111111111111111111111111111111", "positions_angstrom": [[10.263, 0.58, 13.084], [9.276, 6.598, 9.08], [4.395, 8.218, 12.073], [2.996, 5.014, 5.363], [8.636, 0.612, 11.065], [8.669, 5.351, 12.968], [9.594, 4.024, 13.406], [1.766, 0.288, 14.897], [1.563, 6.036, 7.094], [8.674, 6.374, 10.564], [1.094, 10.232, 13.551], [9.256, 2.443, 7.648], [2.486, 1.594, 9.088], [1.056, 6.356, 14.63], [8.118, 1.306, 7.537], [0.966, 8.112, 16.573], [5.797, 3.187, 13.454], [5.619, 5.34, 8.634], [5.323, 6.152, 13.347], [4.061, 7.172, 13.332], [4.642, 0.747, 13.141], [3.418, 9.474, 7.617], [6.777, 3.982, 19.618], [8.483, 7.932, 8.562], [3.044, 9.642, 17.261], [4.455, 5.193, 6.066], [5.246, 6.572, 5.704], [1.819, 4.564, 6.431], [5.993, 1.676, 12.974], [4.248, 5.209, 7.724], [6.699, 3.504, 18.009], [1.599, 2.703, 9.975], [0.671, 4.376, 13.08], [9.178, 2.849, 12.369], [0.328, 7.123, 9.027], [8.211, 7.929, 12.6], [0.342, 7.688, 15.141], [5.868, 9.766, 18.075], [0.644, 3.569, 8.935], [4.739, 2.2, 7.78], [10.146, 8.079, 6.653], [4.772, 8.794, 7.042], [6.224, 8.515, 17.073], [6.522, 4.073, 8.115], [7.016, 1.912, 6.503], [3.622, 9.763, 9.22], [6.17, 6.789, 8.162], [6.185, 1.72, 11.308], [5.922, 2.996, 7.024], [5.887, 7.631, 6.789], [7.128, 0.674, 10.441], [8.675, 8.676, 7.136], [2.612, 3.514, 10.867], [8.685, 10.321, 7.185], [0.546, 1.763, 10.824], [0.257, 4.085, 6.328], [2.465, 3.141, 6.952], [7.018, 4.629, 16.935], [2.119, 8.528, 7.47], [7.323, 1.287, 8.951], [10.026, 3.853, 7.781], [3.101, 0.407, 6.884], [5.366, 3.873, 5.764], [9.11, 6.686, 12.127], [0.922, 7.451, 7.533], [9.8, 1.477, 11.787], [7.199, 0.798, 13.644], [9.201, 5.213, 8.181], [1.26, 5.891, 13.088], [5.483, 5.46, 10.212], [3.167, 1.871, 7.632], [7.318, 8.254, 6.299], [9.691, 2.421, 24.107], [8.336, 9.425, 25.568], [3.086, 5.921, 25.578], [8.336, 5.92, 25.569], [9.704, 5.92, 24.1], [7.035, 4.168, 25.206], [9.704, 9.422, 24.099], [9.473, 5.897, 21.906], [9.315, 0.739, 19.988], [6.628, 7.86, 19.966], [1.789, 7.671, 25.207], [7.041, 7.672, 25.199], [1.371, 7.686, 19.722], [8.278, 0.685, 23.617], [5.886, 2.423, 25.635], [0.221, 2.411, 20.187], [7.94, 7.659, 21.47], [3.028, 4.163, 23.626], [2.117, 10.038, 12.336], [1.781, 0.673, 25.214], [1.627, 5.954, 21.62], [1.676, 9.373, 21.728], [9.456, 2.399, 21.954], [9.351, 7.645, 19.925], [5.465, 9.47, 20.227], [0.634, 2.421, 25.637], [5.557, 4.169, 23.822], [5.377, 2.386, 20.319], [2.792, 4.235, 21.542], [4.452, 5.921, 24.105], [0.308, 4.169, 23.824], [5.896, 5.926, 25.627], [6.71, 0.748, 19.922], [9.45, 4.099, 19.982], [3.04, 7.673, 23.623], [5.556, 0.675, 23.823], [4.44, 2.422, 24.114], [10.248, 5.881, 18.1], [2.778, 0.648, 21.5], [4.105, 5.95, 21.935], [5.897, 9.42, 25.629], [9.286, 7.488, 15.568], [5.567, 7.673, 23.811], [9.162, 3.806, 14.909], [7.034, 0.674, 25.206], [6.322, 9.151, 15.558], [4.451, 9.423, 24.107], [0.198, 9.403, 20.317], [3.077, 2.424, 25.595], [2.83, 7.652, 21.447], [8.278, 4.162, 23.618], [8.059, 4.192, 21.474], [0.644, 5.925, 25.631], [0.541, 2.401, 18.048], [3.085, 9.424, 25.579], [4.171, 2.423, 22.003], [0.308, 0.676, 23.824], [3.027, 0.685, 23.628], [9.648, 7.696, 17.676], [6.976, 5.86, 21.602], [1.783, 4.168, 25.214], [8.328, 2.423, 25.586], [5.215, 7.288, 17.247], [0.318, 7.672, 23.814], [7.895, 2.382, 17.794], [8.291, 7.673, 23.613], [8.019, 0.736, 21.57], [0.156, 5.864, 20.178], [9.435, 9.44, 21.927], [0.644, 9.418, 25.63], [1.385, 0.578, 19.859], [4.192, 9.411, 21.938], [7.767, 8.261, 17.539], [3.588, 7.955, 14.645], [4.075, 10.124, 15.121], [1.665, 2.41, 21.639], [8.049, 0.272, 18.029], [4.393, 4.376, 11.866], [6.809, 4.863, 14.629], [1.302, 0.45, 17.123], [3.057, 7.58, 17.602], [5.261, 2.743, 18.095], [10.165, 9.584, 18.282], [6.35, 7.517, 11.02], [4.148, 0.744, 20.029], [0.233, 6.782, 12.173], [6.877, 2.494, 21.738], [8.221, 9.596, 14.36], [9.006, 0.07, 16.046], [9.469, 3.962, 17.095], [4.0, 7.911, 19.795], [1.478, 4.167, 19.839], [2.921, 3.483, 18.023], [2.823, 6.107, 12.736], [3.968, 10.222, 11.217], [5.45, 5.989, 19.947], [2.964, 5.469, 17.466], [0.29, 8.856, 14.014], [6.309, 9.784, 10.548], [2.881, 1.859, 16.791], [4.066, 4.011, 19.988], [6.898, 9.51, 21.771]]}, "structure_after_r2SCAN": {"cell_angstrom": [10.5, 10.5, 31.0], "elements": "O Si O O O O Si O O O Si O O O Si O O Si O Si O Si O O O Si O Si Si O Si Si O O O O Si O O O O O Si O O O O O Si Si Si Si O O O O O O O O Si O O Si Si Si O O Si O Si O Hf O O O Hf Hf Hf O O O Hf Hf O O O Hf Hf O O Hf O O O O Hf O O Hf Hf Hf O O O O O O Hf O Hf O O O O O Hf O Hf Hf O Hf O Hf O O O O O O Hf O Hf O O O O O Hf Hf O O O O O O Ca O Ce Ca Ca Ce Ce O O Ca O O O Ce O Ca O O Ce O Ce Ca O O O O O O", "tags": "101011110110010110111010100010111101110000100001001010100100000101101100222222211122122112121111122112221122211121212121212121212211221212111211111111111111111111111111111111", "positions_angstrom": [[10.259, 0.63, 13.027], [9.276, 6.598, 9.08], [4.367, 8.296, 12.038], [2.996, 5.014, 5.363], [8.592, 0.558, 11.081], [8.67, 5.355, 12.922], [9.593, 4.01, 13.307], [1.796, 0.281, 14.747], [1.563, 6.036, 7.094], [8.628, 6.345, 10.53], [1.098, 10.253, 13.414], [9.256, 2.443, 7.648], [2.486, 1.594, 9.088], [1.058, 6.356, 14.515], [8.118, 1.306, 7.537], [0.958, 8.178, 16.377], [5.78, 3.259, 13.375], [5.619, 5.34, 8.634], [5.294, 6.211, 13.256], [4.027, 7.224, 13.26], [4.621, 0.825, 13.131], [3.418, 9.474, 7.617], [6.791, 4.006, 19.383], [8.483, 7.932, 8.562], [3.024, 9.649, 17.13], [4.455, 5.193, 6.066], [5.246, 6.572, 5.704], [1.819, 4.564, 6.431], [5.975, 1.738, 12.936], [4.248, 5.209, 7.724], [6.724, 3.54, 17.783], [1.574, 2.679, 9.965], [0.669, 4.366, 12.975], [9.152, 2.88, 12.228], [0.328, 7.123, 9.027], [8.207, 7.935, 12.523], [0.34, 7.709, 14.962], [5.874, 9.817, 17.797], [0.644, 3.569, 8.935], [4.739, 2.2, 7.78], [10.146, 8.079, 6.653], [4.772, 8.794, 7.042], [6.256, 8.538, 16.839], [6.522, 4.073, 8.115], [7.016, 1.912, 6.503], [3.622, 9.763, 9.22], [6.17, 6.789, 8.162], [6.15, 1.715, 11.265], [5.922, 2.996, 7.024], [5.887, 7.631, 6.789], [7.105, 0.663, 10.423], [8.675, 8.676, 7.136], [2.567, 3.46, 10.907], [8.685, 10.321, 7.185], [0.487, 1.702, 10.718], [0.257, 4.085, 6.328], [2.465, 3.141, 6.952], [7.052, 4.698, 16.751], [2.119, 8.528, 7.47], [7.323, 1.287, 8.951], [10.026, 3.853, 7.781], [3.101, 0.407, 6.884], [5.366, 3.873, 5.764], [9.093, 6.679, 12.068], [0.922, 7.451, 7.533], [9.764, 1.479, 11.715], [7.193, 0.888, 13.595], [9.201, 5.213, 8.181], [1.251, 5.88, 12.974], [5.456, 5.463, 10.207], [3.167, 1.871, 7.632], [7.318, 8.254, 6.299], [9.708, 2.466, 23.846], [8.353, 9.47, 25.307], [3.102, 5.966, 25.317], [8.352, 5.965, 25.308], [9.72, 5.965, 23.84], [7.051, 4.213, 24.946], [9.72, 9.467, 23.838], [9.482, 5.933, 21.646], [9.318, 0.776, 19.735], [6.66, 7.92, 19.7], [1.806, 7.715, 24.947], [7.057, 7.716, 24.938], [1.393, 7.721, 19.486], [8.294, 0.73, 23.356], [5.903, 2.468, 25.375], [0.231, 2.448, 19.963], [7.948, 7.701, 21.219], [3.044, 4.208, 23.366], [2.078, 10.077, 12.172], [1.798, 0.718, 24.954], [1.642, 5.99, 21.378], [1.692, 9.412, 21.492], [9.472, 2.444, 21.687], [9.373, 7.681, 19.68], [5.465, 9.502, 19.982], [0.65, 2.466, 25.376], [5.573, 4.213, 23.562], [5.394, 2.421, 20.081], [2.819, 4.282, 21.285], [4.468, 5.966, 23.844], [0.324, 4.213, 23.563], [5.912, 5.971, 25.366], [6.719, 0.775, 19.665], [9.461, 4.138, 19.707], [3.057, 7.718, 23.362], [5.572, 0.72, 23.562], [4.456, 2.467, 23.853], [10.323, 5.932, 17.865], [2.796, 0.687, 21.249], [4.128, 5.994, 21.654], [5.914, 9.464, 25.368], [9.283, 7.512, 15.361], [5.583, 7.718, 23.55], [9.183, 3.738, 14.799], [7.051, 0.719, 24.945], [6.357, 9.156, 15.316], [4.468, 9.468, 23.846], [0.219, 9.43, 20.102], [3.094, 2.469, 25.335], [2.85, 7.684, 21.198], [8.295, 4.207, 23.358], [8.071, 4.235, 21.219], [0.661, 5.969, 25.37], [0.53, 2.4, 17.806], [3.102, 9.469, 25.318], [4.188, 2.467, 21.738], [0.324, 0.72, 23.563], [3.043, 0.73, 23.367], [9.668, 7.738, 17.486], [6.991, 5.901, 21.318], [1.799, 4.213, 24.953], [8.344, 2.468, 25.326], [5.254, 7.313, 17.019], [0.335, 7.717, 23.553], [7.925, 2.429, 17.568], [8.308, 7.718, 23.353], [8.023, 0.773, 21.323], [0.182, 5.894, 19.947], [9.436, 9.481, 21.671], [0.66, 9.463, 25.369], [1.395, 0.617, 19.62], [4.205, 9.453, 21.67], [7.794, 8.318, 17.314], [3.537, 7.991, 14.578], [4.077, 10.198, 15.07], [1.687, 2.451, 21.387], [8.043, 0.318, 17.818], [4.343, 4.398, 11.844], [6.814, 4.946, 14.504], [1.277, 0.474, 16.961], [3.065, 7.588, 17.365], [5.288, 2.78, 17.82], [10.178, 9.625, 18.073], [6.298, 7.506, 10.988], [4.16, 0.79, 19.771], [0.215, 6.766, 12.065], [6.89, 2.53, 21.49], [8.258, 9.641, 14.178], [9.061, 0.088, 15.868], [9.511, 4.014, 16.958], [4.016, 7.942, 19.534], [1.499, 4.198, 19.588], [2.966, 3.514, 17.768], [2.808, 6.151, 12.632], [3.979, 10.306, 11.182], [5.474, 6.034, 19.654], [3.05, 5.461, 17.159], [0.303, 8.863, 13.826], [6.286, 9.779, 10.524], [2.908, 1.837, 16.609], [4.093, 4.044, 19.723], [6.895, 9.556, 21.521]]}, "run_times": ["melt and quench of 2 cells with the learned potential PET-MAD, 64 runs (174 atoms): 2,897 to 6,172 s each on 4 vCPUs (AMD EPYC, Intel Xeon).", "r²SCAN relaxation, 128 runs (174 atoms): 492 to 6,508 s each on 16 vCPUs (AMD EPYC, Intel Xeon).", "HSE06 single point, 3 runs (174 atoms): 1,021 to 1,399 s each on 16 vCPUs (Intel Xeon)."]}